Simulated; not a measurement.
{"film": "hydrogenated amorphous silicon carbide (SiC:H) with 42% H", "guest": "Sc", "charge": "+1", "method": "Plane-wave PAW DFT in our DFT code, at Γ, in fixed periodic cells with one added atom of the guest. Many starts were proposed by a learned potential, and r²SCAN found every structure here, with a cutoff of 330 eV, coarse grids and a held total spin. Energies are single points at those structures, with a free spin and the program's search for lower electronic states, in r²SCAN, r²SCAN+rVV10 and PBEsol at 570 eV, and in HSE06 and DD-PBE0 at 510 eV. (The cutoffs are smooth, and the program's warnings quote their upper ends, 10% higher.) Another method may prefer another site, spin or path than r²SCAN's. DD-PBE0 is PBE0 with 1/ε∞ of exact exchange, here 0.24. A full shell with a wide gap was tested for a magnetic state only in r²SCAN. There is no spin–orbit coupling, and no thermal or zero-point term. A cell's highest filled and lowest empty Kohn–Sham levels are given where they lie at the guest, shifted for its images, which can put them outside the gap.", "cells": "The film is modelled by 5 periodic cells, with no surface, which were chosen from 12 for a low energy and a wide gap. Each was built from chosen groups, with no dangling bond, by Wooten, Winer and Weaire's bond switching on our own rough springs, at a chosen 1.95 g/cm³, so its chemistry is assumed, and a deposited film has more defects. The learned potential PET-MAD-S 1.6 then relaxed each, with or without a brief anneal, and kept whichever of 70 or more local disturbances lowered it, and r²SCAN+rVV10 relaxed it to zero stress. This record uses 3 of them.", "check_against_measurements": "This film and charge haven't been checked. In the method's main check, which it missed, singly charged ions' barriers in SiO₂ and As₂Se₃ were about a quarter too low. Six looser comparisons were from 56% too low to 31% too high, and four disputed or doubtful measurements were missed by factors of 2 to 9.", "known_errors": "Cells' barriers scatter by a median 21% of their mean. A missed chain leaves a barrier too high, and a missed site too low. Searched twice as hard from another seed, 11 barriers under 2.8 eV moved by a mean of 7% (37% at worst). Higher ones are usually too high: 11 moved by a mean of 12% (39% at worst), mostly downwards. The RPA, at r²SCAN's structures, differed from 113 full shells' barriers by a mean of 4%, and VASP's r²SCAN from 14 barriers by 1%. In cells four times as large, 9 barriers at charge +1 moved by a mean of 1.4%, and 3 other saddles weren't found again. Real films have rarer and deeper traps, and other defects, than a few small cells do.", "film_alone": {"atoms_in_a_cell": {"Si": 40, "C": 44, "H": 60}, "density_g_per_cm3": 1.98, "r²SCAN_permittivity_at_Γ_as_a_median_of_three_cells": {"static": 5.76, "optical": 4.25}, "gap_at_Γ_eV": {"r²SCAN": 3.09, "r²SCAN+rVV10": 3.06, "PBEsol": 2.67, "HSE06": 3.7, "DD-PBE0": 4.37}}, "definitions": "A cell's barrier is the highest top on the lowest chain of hops found that takes the guest from its lowest site to a site at least 10 Å away, and counts from the lowest site. The search, in r²SCAN, pulled the guest from the low sites in many directions, ran elastic bands between some of them, converged the saddles that mattered, and relaxed to both sides of each. The other methods were run only at the first site and r²SCAN's one or two highest tops, so they can miss their own highest. It's that atom's own barrier, with no field and no other defect. The charge is the whole cell's, and the barrier has no correction for its images. The film's strain energy is that of its atoms as they stand, with the guest taken away, over the untouched film. Its lasting change compares the last site with the first, each emptied and relaxed. Two of the film's atoms count as bonded up to 0.33 Å over their covalent radii's sum, unless both are Si, Ge, B or P and they share two or more N, O or C neighbours. A bond is listed as broken or made only if their distance also changes by over 0.5 Å, and a metal's contacts with metals, Si or Ge aren't listed.", "this_charge's_mean_energy_over_the_stablest_at_mid-gap_eV": {"r²SCAN": 0.0, "HSE06": 0.0}, "mean_barrier_eV": {"r²SCAN": 3.09, "r²SCAN+rVV10": 3.11, "PBEsol": 2.77, "HSE06": 3.11, "DD-PBE0": 3.11}, "methods_spread_percent_of_r²SCAN's": 11, "methods_agree_on_the_cells'_order": true, "rates": {"about": "log₁₀ of the rate a second of such a move, from each method's mean barrier, with an assumed prefactor of 10¹³ a second, no field, and the film and the charge unchanged. An error of 0.2 eV is 1.5 powers of ten at 400 °C.", "100 °C": {"r²SCAN": -28.7, "r²SCAN+rVV10": -29.0, "PBEsol": -24.4, "HSE06": -29.0, "DD-PBE0": -29.0, "r²SCAN's_slowest_and_fastest_cells": [-45.4, -20.2]}, "400 °C": {"r²SCAN": -10.1, "r²SCAN+rVV10": -10.3, "PBEsol": -7.7, "HSE06": -10.3, "DD-PBE0": -10.3, "r²SCAN's_slowest_and_fastest_cells": [-19.4, -5.4]}}, "by_cell": {"cell 1": {"search": "9 paths that a learned potential proposed, 450 pulls (97 of them drawing together atoms of the film that had lost a bond) and 23 bands met 211 sites and 55 converged saddles, in 22,952 force calls, of which the last 3,849 gained little or nothing.", "barrier_eV": {"r²SCAN": 2.48, "r²SCAN+rVV10": 2.51, "PBEsol": 2.18, "HSE06": 2.45, "DD-PBE0": 2.45}, "r²SCAN": {"lowest_site": {"film's_bonds_changed": {"broken": {"C–H": 1}}, "neighbours_Å": "H 1.83, H 2.11, H 2.12, C 2.23, H 2.45, C 2.47, C 2.62, Si 2.74", "cell's_moment_μB": 0, "lowest_empty_level": {"over_the_film's_valence_edge_eV": 1.7, "share_on_the_guest": 0.45}, "film's_strain_energy_eV": 4.88, "atoms_within_3.6_Å_of_the_guest_xyz": "H 0.77 0.55 1.57; H 1.10 1.78 -0.26; H 1.72 -0.40 -1.18; C 0.03 -2.22 -0.12; H -1.41 2.00 -0.08; C -1.63 1.53 -1.05; C -2.30 -0.97 0.80; Si -2.56 -0.14 -0.96; Si 1.28 0.11 -2.54; Si -0.99 -2.41 1.39; Si -0.38 1.94 -2.40; H 0.79 -1.48 2.70; H 3.21 0.54 0.08; Si -1.29 -2.67 -1.37; C -2.07 -1.21 -2.42; Si 1.07 3.27 -0.56"}, "highest_top": {"distance_from_the_lowest_site_Å": 5.0, "film's_bonds_changed_since_then": {"made": {"C–H": 1}}, "neighbours_Å": "H 1.90, C 1.97, H 2.07, H 2.12, H 2.13, H 2.13, H 2.43, Si 2.53", "cell's_moment_μB": 0, "highest_filled_level": {"over_the_film's_valence_edge_eV": 0.28, "share_on_the_guest": 0.25}, "lowest_empty_level": {"over_the_film's_valence_edge_eV": 1.98, "share_on_the_guest": 0.41}, "film's_strain_energy_eV": 3.06}, "hops": [{"top_eV": 2.18, "neighbours_at_the_top_Å": "H 1.87, H 1.89, H 2.03, H 2.08, C 2.36, C 2.61, Si 2.63", "next_site_eV": 0.81, "neighbours_there_Å": "H 1.81, H 2.08, C 2.23, H 2.26, H 2.27, H 2.30, C 2.58", "guest_moves_Å": 2.4, "film's_largest_move_Å": 2.5, "lesser_sites_passed": 2}, {"top_eV": 2.48, "neighbours_at_the_top_Å": "H 1.90, C 1.97, H 2.07, H 2.12, H 2.13, H 2.13, H 2.43, Si 2.53", "next_site_eV": 1.31, "neighbours_there_Å": "H 2.04, H 2.05, C 2.17, H 2.27, Si 2.69", "guest_moves_Å": 2.0, "film's_largest_move_Å": 2.7, "lesser_sites_passed": 4}, {"top_eV": 2.29, "next_site_eV": 1.7, "neighbours_there_Å": "H 2.01, C 2.06, H 2.08, H 2.28, H 2.56, Si 2.59", "guest_moves_Å": 2.3, "film's_largest_move_Å": 1.1}, {"top_eV": 2.07, "neighbours_at_the_top_Å": "H 2.08, H 2.08, H 2.11, H 2.12, Si 2.85", "next_site_eV": 1.62, "neighbours_there_Å": "H 1.75, H 1.99, H 2.35, H 2.45, H 2.49, Si 2.72", "guest_moves_Å": 1.1, "film's_largest_move_Å": 1.5}, {"top_eV": 2.37, "neighbours_at_the_top_Å": "H 1.88, H 2.15, H 2.20, H 2.22, H 2.58", "next_site_eV": 1.86, "neighbours_there_Å": "H 1.80, H 2.02, H 2.17, H 2.32, H 2.45, Si 2.60", "guest_moves_Å": 1.8, "film's_largest_move_Å": 2.7, "lesser_sites_passed": 1}, {"top_eV": 2.43, "neighbours_at_the_top_Å": "H 1.82, H 1.95, H 2.34, H 2.35, H 2.57", "next_site_eV": 1.44, "neighbours_there_Å": "H 1.80, H 2.02, H 2.24, H 2.28, H 2.51, Si 2.65", "guest_moves_Å": 2.9, "film's_largest_move_Å": 2.8, "lesser_sites_passed": 2}], "film's_bonds_changed_at_the_end": {"broken": {"Si–H": 1}, "made": {"C–H": 1}}, "lasting_change_in_the_film_eV": 0.0}}, "cell 2": {"search": "14 paths that a learned potential proposed, 1016 pulls (319 of them drawing together atoms of the film that had lost a bond) and 15 bands met 403 sites and 118 converged saddles, in 42,668 force calls, of which the last 14,714 gained little or nothing.", "barrier_eV": {"r²SCAN": 4.32, "r²SCAN+rVV10": 4.35, "PBEsol": 4.1, "HSE06": 4.45, "DD-PBE0": 4.45}, "r²SCAN": {"lowest_site": {"film's_bonds_changed": {"broken": {"Si–C": 3, "Si–H": 1, "C–H": 1}, "made": {"Si–Si": 1, "Si–C": 1, "Si–H": 1, "C–H": 1}}, "neighbours_Å": "C 2.09, H 2.14, C 2.24, H 2.35", "cell's_moment_μB": 0, "lowest_empty_level": {"over_the_film's_valence_edge_eV": 1.63, "share_on_the_guest": 0.56}, "film's_strain_energy_eV": 2.27, "atoms_within_3.6_Å_of_the_guest_xyz": "C -1.68 0.13 -1.24; H 0.33 -1.79 1.12; C -1.02 1.47 1.34; H 2.20 0.53 0.64; C -0.49 -1.54 1.83; C 2.50 0.32 -0.39; H 2.11 1.08 -1.08; H 0.61 1.62 -2.00; H 1.23 -1.85 -1.47; Si -2.34 1.56 -0.03; Si -0.97 0.14 2.64; H 2.06 -0.21 2.26; Si 2.62 -1.48 -0.97; H 2.26 -1.93 1.34; C -0.15 2.27 -2.45; Si -1.62 1.15 -2.76; Si -2.78 -1.37 -1.53; H 1.53 3.11 -0.18; Si 0.04 3.00 1.77; Si -2.07 -2.49 1.28"}, "highest_top": {"distance_from_the_lowest_site_Å": 5.0, "film's_bonds_changed_since_then": {"broken": {"Si–Si": 1, "Si–C": 1, "C–H": 1}, "made": {"Si–C": 1, "Si–H": 1}}, "neighbours_Å": "H 1.88, H 2.01, C 2.02, H 2.22, H 2.28, C 2.36, Si 2.79", "cell's_moment_μB": 0, "lowest_empty_level": {"over_the_film's_valence_edge_eV": 1.56, "share_on_the_guest": 0.42}, "film's_strain_energy_eV": 5.63}, "hops": [{"top_eV": 3.47, "top_is": "the highest point of a pull or a band, as no saddle converged", "neighbours_at_the_top_Å": "H 1.85, C 2.19, C 2.19, H 2.31, H 2.36", "next_site_eV": 1.79, "neighbours_there_Å": "H 1.79, H 2.16, C 2.21, C 2.24, H 2.48", "guest_moves_Å": 0.8, "film's_largest_move_Å": 2.2}, {"top_eV": 3.25, "neighbours_at_the_top_Å": "H 1.83, C 2.12, H 2.24, H 2.28, C 2.33, H 2.39", "next_site_eV": 0.55, "neighbours_there_Å": "H 2.00, C 2.07, H 2.15, C 2.31, H 2.35, H 2.37, C 2.40, H 2.45", "guest_moves_Å": 1.4, "film's_largest_move_Å": 2.8, "lesser_sites_passed": 1}, {"top_eV": 4.32, "neighbours_at_the_top_Å": "H 1.88, H 2.01, C 2.02, H 2.22, H 2.28, C 2.36, Si 2.79", "next_site_eV": 2.18, "neighbours_there_Å": "H 2.02, H 2.29, C 2.32, C 2.33, H 2.48, H 2.53, Si 2.56, H 2.57", "guest_moves_Å": 4.4, "film's_largest_move_Å": 3.1, "lesser_sites_passed": 1}, {"top_eV": 3.25, "neighbours_at_the_top_Å": "H 1.99, H 2.10, H 2.31, H 2.45, C 2.48, H 2.52, Si 2.80", "next_site_eV": 2.68, "neighbours_there_Å": "H 1.95, H 2.19, H 2.23, H 2.25, H 2.44, Si 2.53, H 2.61, C 2.78", "guest_moves_Å": 2.8, "film's_largest_move_Å": 0.9, "lesser_sites_passed": 2}, {"top_eV": 4.19, "neighbours_at_the_top_Å": "H 1.89, C 2.07, C 2.25, H 2.40, C 2.45, Si 2.47, Si 2.57, Si 3.26", "next_site_eV": 2.81, "neighbours_there_Å": "H 1.92, C 2.13, C 2.25, C 2.50, Si 2.52, C 2.55, Si 2.66", "guest_moves_Å": 4.9, "film's_largest_move_Å": 0.5, "lesser_sites_passed": 1}, {"top_eV": 3.48, "neighbours_at_the_top_Å": "H 1.83, C 2.12, C 2.34, Si 2.57, C 2.69, C 2.74, Si 2.79", "next_site_eV": 2.9, "neighbours_there_Å": "H 1.85, H 2.19, C 2.24, C 2.25, C 2.35, Si 2.62, Si 2.68", "guest_moves_Å": 1.8, "film's_largest_move_Å": 0.8}], "film's_bonds_changed_at_the_end": {"broken": {"Si–Si": 1, "Si–H": 1, "C–H": 1}, "made": {"Si–C": 1, "Si–H": 1, "C–H": 1}}, "lasting_change_in_the_film_eV": -0.14}}, "cell 3": {"search": "11 paths that a learned potential proposed, 464 pulls (132 of them drawing together atoms of the film that had lost a bond) and 17 bands met 256 sites and 67 converged saddles, in 26,691 force calls, of which the last 3,816 gained little or nothing.", "barrier_eV": {"PBEsol": 2.03, "HSE06": 2.43, "DD-PBE0": 2.43}, "r²SCAN": {"lowest_site": {"film's_bonds_changed": {"broken": {"Si–C": 2, "Si–H": 1, "C–H": 1}, "made": {"Si–C": 1, "C–H": 1}}, "neighbours_Å": "H 1.81, H 2.04, H 2.05, C 2.15, H 2.21, H 2.40", "cell's_moment_μB": 0, "lowest_empty_level": {"over_the_film's_valence_edge_eV": 1.48, "share_on_the_guest": 0.63}, "film's_strain_energy_eV": 3.53, "atoms_within_3.6_Å_of_the_guest_xyz": "H 0.76 1.55 0.56; H 0.47 0.22 -1.97; H -1.08 -0.87 1.52; C 1.46 -1.52 -0.42; H -2.18 -0.38 0.00; H -1.85 1.02 -1.15; C -2.29 0.02 -1.03; H 2.34 -0.93 -0.14; Si 1.09 -1.21 -2.20; Si -1.26 -2.40 1.72; H 2.59 -1.00 1.84; C -0.61 -3.34 0.27; C -0.49 -2.19 -2.58; Si -2.17 -1.28 -2.41; H -0.62 2.03 -2.81; Si 1.22 -3.34 0.02"}, "highest_top": {"distance_from_the_lowest_site_Å": 2.0, "film's_bonds_changed_since_then": "none", "neighbours_Å": "H 1.79, H 2.03, H 2.09, H 2.10, C 2.73", "cell's_moment_μB": 0.0, "guest's_Hirshfeld_moment_μB": 0.01, "highest_filled_level": {"over_the_film's_valence_edge_eV": 0.79, "share_on_the_guest": 0.38}, "lowest_empty_level": {"over_the_film's_valence_edge_eV": 1.72, "share_on_the_guest": 0.52}, "film's_strain_energy_eV": 0.73, "atoms_within_3.6_Å_of_the_guest_xyz": "H -0.20 0.17 -1.77; H -1.93 -0.45 -0.46; H 0.00 0.35 2.06; H 2.00 -0.65 0.05; C 0.66 -0.96 -2.07; Si 0.54 -1.14 2.10; C 2.06 -1.20 1.01; H 1.67 -0.52 -2.00; C -0.87 -2.20 1.37; Si -2.06 -1.96 -0.13; H 1.78 2.07 1.23; H -2.58 -0.43 1.89; H -2.61 0.16 -1.97; Si 0.47 -2.86 -1.75; H -1.54 -2.16 2.24; H 3.41 0.27 -1.02; C -1.36 -2.94 -1.51"}, "hops": [{"neighbours_at_the_top_Å": "H 1.79, H 2.03, H 2.09, H 2.10, C 2.73", "next_site_eV": 0.58, "neighbours_there_Å": "H 1.82, H 2.05, H 2.16, H 2.42, H 2.51, C 2.55, Si 2.56", "guest_moves_Å": 3.1, "film's_largest_move_Å": 2.8, "lesser_sites_passed": 3}, {"top_eV": 2.08, "neighbours_at_the_top_Å": "H 1.91, H 2.02, H 2.05, H 2.11, H 2.28, H 2.47", "next_site_eV": 0.47, "neighbours_there_Å": "H 1.81, H 2.04, H 2.10, C 2.13, H 2.27, H 2.42", "guest_moves_Å": 0.8, "film's_largest_move_Å": 2.7, "lesser_sites_passed": 1}, {"top_eV": 1.7, "neighbours_at_the_top_Å": "H 1.88, H 1.91, H 2.00, H 2.15, H 2.32, H 2.41, Si 2.62", "next_site_eV": 0.9, "neighbours_there_Å": "H 2.00, H 2.23, C 2.30, H 2.36, C 2.58, Si 2.63", "guest_moves_Å": 3.7, "film's_largest_move_Å": 2.6, "lesser_sites_passed": 4}, {"top_eV": 2.22, "top_is": "the highest point of a pull or a band, as no saddle converged", "neighbours_at_the_top_Å": "H 2.05, C 2.15, H 2.20, C 2.45, Si 2.50, Si 2.55, C 2.84", "next_site_eV": 1.3, "neighbours_there_Å": "C 2.08, H 2.27, C 2.60, Si 2.69, Si 2.84", "guest_moves_Å": 3.0, "film's_largest_move_Å": 3.1, "lesser_sites_passed": 1}, {"top_eV": 2.34, "neighbours_at_the_top_Å": "H 2.07, C 2.08, H 2.24, C 2.57, Si 2.63, Si 2.75", "next_site_eV": 0.94, "guest_moves_Å": 0.9, "film's_largest_move_Å": 3.2}, {"top_eV": 1.6, "neighbours_at_the_top_Å": "H 2.09, H 2.22, C 2.38, H 2.40, H 2.58, Si 2.76", "next_site_eV": 0.85, "neighbours_there_Å": "H 1.81, H 1.97, H 2.20, H 2.25, H 2.40", "guest_moves_Å": 2.8, "film's_largest_move_Å": 3.2, "lesser_sites_passed": 2}], "film's_bonds_changed_at_the_end": {"broken": {"Si–H": 1}, "made": {"C–H": 1}}, "lasting_change_in_the_film_eV": 0.0}}}, "doubts": ["Some of these results are doubtful; see the notes after them."], "notes_on_the_results": {"doubts": ["In the single step over the highest top in cell 1, one of the film's atoms moves 1.6 Å, and the guest only 0.1 Å. That may be what frees the guest, or a lower chain may avoid it.", "In the single step over the highest top in cell 2, one of the film's atoms moves 3.1 Å, and the guest only 0.2 Å. That may be what frees the guest, or a lower chain may avoid it."]}, "run_times": ["further relaxations at one charge, in r²SCAN at the searches' cutoff, in our DFT code, 3 runs (145 atoms): 744 to 874 s each on 8 vCPUs (AMD EPYC).", "a stretch of the search for hops, in r²SCAN at the searches' cutoff, in our DFT code, 16 runs (145 atoms): 7 to 8,342 s each on 16 vCPUs (AMD EPYC 9755, Intel Xeon, Intel Xeon 6975P-C, Intel Xeon Platinum 8488C).", "searches for saddles and their ends with a learned potential, and not DFT, 6 runs (145 atoms): 668 to 753 s each on one shared H100.", "saddles from proposed paths, in r²SCAN at the searches' cutoff, in our DFT code, 3 runs (145 atoms): 5,165 to 9,541 s each on 8 vCPUs (AMD EPYC 9755, Intel Xeon).", "bands that could complete a lower chain, in r²SCAN at the searches' cutoff, in our DFT code (145 atoms): 64 s on one H100.", "single points in r²SCAN, with the search for lower states, in our DFT code, 11 runs (144 to 145 atoms): 150 to 1,219 s each on 8 vCPUs (AMD EPYC 9755, Intel Xeon 6975P-C).", "single points in r²SCAN, then r²SCAN+rVV10, then PBEsol, with the search for lower states, in our DFT code, 9 runs (145 atoms): 129 to 625 s each on 8 vCPUs (AMD EPYC 9755, Intel Xeon 6975P-C).", "single points in HSE06, then DD-PBE0, with the search for lower states, in our DFT code, 8 runs (145 atoms): 24 to 75 s each on one H100.", "relaxations of the film with the guest taken out, in r²SCAN at the searches' cutoff, in our DFT code, 3 runs (144 atoms): 202 to 279 s each on 4 vCPUs (AMD EPYC 9755).", "a stretch of the search for hops, in r²SCAN at the searches' cutoff, in our DFT code (145 atoms): 2,916 s on one H100.", "hybrid single points in our DFT code, with no result as it stopped with an error: 3 s on one H100.", "single points in HSE06, then DD-PBE0, with the search for lower states, in our DFT code (145 atoms): 1,707 s on 16 vCPUs (AMD EPYC 9755)."]}